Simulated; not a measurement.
{"formula": "Ca6Bi2AsP", "space_group": "P2_1/c", "property": "point defect", "of": {"defect": "Li on Ca's site", "site": ["Ca", "4e", 0.1447, 0.0444, 0.2525]}, "method": {"name": "DD-RSH-CAM supercell at one k-point, with the atoms held where r²SCAN+rVV10 left them after a search in PBEsol, and corrected for its size", "program": "VASP 6.6.1, with our DFT code for the band gap and the permittivities, and pydefect 0.10.1 for the correction", "known_error": "Four deep acceptors' levels were 0.4 to 1.2 eV deeper than measured."}, "notes": ["Only the nearest neighbours are listed, so longer bonds may be left out.", "The remaining notes are on the crystal's structure and ground state.", "Without spin–orbit coupling, the gap in r²SCAN+rVV10 of a compound of Pb, Bi or Po can be far wider than the real one, as it is in PbTe and Bi₂Te₃.", "With spin–orbit coupling a gap in r²SCAN+rVV10 is usually too narrow, so it needn't be nearer the real one than the gap without."], "structure": {"cell": {"a": 7.514, "b": 7.875, "c": 13.065, "beta": 125.12}, "sites": [["Ca", "4e", 0.1447, 0.0444, 0.2525], ["Ca", "4e", 0.2504, 0.6944, 0.054], ["Ca", "4e", 0.3635, 0.1993, 0.0547], ["Bi", "4e", 0.2678, 0.0653, 0.7499], ["As", "2a", 0, 0, 0], ["P", "2d", 0.5, 0, 0.5]], "relaxed_in": "r²SCAN+rVV10", "starting_structure": "a calculated one from the Alexandria database"}, "values": {"host_band_gap_eV": 1.49, "stable_charges": [0, -1], "further_charges_may_be_stable": true, "transition_levels": [{"charges": "0/-1", "above_valence_band_eV": 0.23, "below_conduction_band_eV": 1.26}]}, "ground_state": {"method": "r²SCAN+rVV10", "program": "our DFT code", "energy_above_hull_meV_per_atom": 6, "magnetic_order": "none"}, "notes_on_the_results": {"notes": ["Charges from +1 to −1 were calculated, in a supercell of 60 atoms whose images lie 10.9 Å apart. There, at one mean-value k-point, away from Γ, VASP relaxed ten defect structures with PBEsol, and then, with r²SCAN+rVV10, the best at each charge that the defect held. A relaxation stops, often at its first step in the second functional, once it is predicted to gain under 4 meV more in the first or 8 meV in the second, and that gain is counted. One that runs out of steps may have up to 50 meV left. The size correction (after Kumagai and Oba) uses a static permittivity of 17 to 25 by axis. Of three sites it is on the one that is lowest at a charge of −1, by 0.10 and 0.11 eV in PBEsol. Its other charges were started only there, and on another site its levels may differ.", "VASP then ran DD-RSH-CAM on three of the defect's structures and on the perfect cell, with the atoms held. Those are the states that were stable in r²SCAN or might become so, and the hybrid hasn't tested any other charge. The valence-band top is the perfect cell's highest level, moved by r²SCAN's step from its k-point to the true top, and the gap of 1.5 eV is DD-RSH-CAM's by our DFT code. These values leave out spin–orbit coupling, which narrows the ground state's gap by 0.28 eV. DD-RSH-CAM's share of exact exchange falls from 100% at short range to 12% at long range, which is the inverse of the crystal's electronic permittivity, and is half way between at 0.4 Å.", "As the Fermi level rises through the gap, the defect's charge goes from 0 to −1. (0/−1) lies 0.23 eV above the valence-band top and 1.26 eV below the conduction-band bottom. No positive state was found to be stable in the gap (but no starting structure put a second hole into the first one's distortion).", "Counting from the valence-band top, the study from r²SCAN+rVV10's energies, in HSE06's gap of 1.4 eV, has (0/−1) at 0.23 eV. That puts (0/−1) 1.14 eV below HSE06's conduction-band bottom. That study's energy at a charge of 0 isn't plain r²SCAN's, whose self-interaction tends to spread a carrier. The trapped hole's energy is taken from its orbital, as calculated in the same structure without that carrier.", "At a charge of −1, it has 1 P at 2.64 Å, 1 As at 2.69 Å and 2 Bi at 3.20 Å, where Ca had 1 P at 2.79 Å, 1 As at 2.84 Å and 2 Bi at 3.21 Å. At a charge of 0, with one unpaired electron and 64% of the atoms' spin on one Bi and one As, it has 1 P at 2.54 Å, 1 As at 2.73 Å and 2 Bi at 3.12 to 3.21 Å, where Ca had 1 P at 2.79 Å, 1 As at 2.84 Å and 2 Bi at 3.21 Å."]}, "run_times": {"this_property": ["Our DFT code, r²SCAN DFPT permittivity and Born charges with their ground state (20 atoms, 36 k-points, further k-points of its own for the field's response): 3.0 min on 16 vCPUs (AMD EPYC).", "Our DFT code, RPA@r²SCAN dielectric matrix at one q-point with its ground state (20 atoms, 1 k-point, 2,638 empty bands, 100 eV screening cutoff): 97 s on 16 vCPUs (Intel Xeon).", "Our DFT code, DD-RSH-CAM single point (20 atoms, 24 k-points): 5.5 min on 32 vCPUs (Intel Xeon).", "Our DFT code, r²SCAN single point (20 atoms, 18 k-points): 19 s on 4 vCPUs (AMD EPYC).", "Our DFT code, r²SCAN single point (20 atoms, 72 k-points): 20 s on 16 vCPUs (AMD EPYC).", "Our DFT code, r²SCAN single point with band energies (20 atoms, 18 k-points, bands at 53 k-points): 23 s on 16 vCPUs (AMD EPYC).", "Our DFT code, r²SCAN single point with band energies (20 atoms, 18 k-points, bands at 5 k-points): 26 s on 4 vCPUs (AMD EPYC).", "Our DFT code, HSE06 single point (20 atoms, 24 k-points): 3.4 min on 32 vCPUs (Intel Xeon).", "Our DFT code, r²SCAN single point with band energies (20 atoms, 36 k-points, bands at 4 k-points): 7 s on 16 vCPUs (AMD EPYC).", "Our DFT code, r²SCAN DFPT Γ-point phonons, permittivity and Born charges with their ground state (20 atoms, 36 k-points, further k-points of its own for the field's response): 4.8 min on 16 vCPUs (Intel Xeon).", "pydefect, finite-size charge corrections, 19 runs: 2 to 3 s each on 4 vCPUs, summing to 40 s.", "Its runs, timed or not, include those on the perfect crystal, and the semilocal search for the defect's structures."]}}